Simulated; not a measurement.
{"formula": "SnO2", "space_group": "P4_2/mnm", "property": "the electronic and static permittivities, Born charges and optical vibrations at Γ", "method": {"name": "the dielectric response, starting from the crystal as relaxed in r²SCAN0", "program": "our DFT code", "run_in": "r²SCAN0", "as_run": ["Our DFT code calculated the response to a field and the vibrations at Γ by perturbation theory in r²SCAN0, for the relaxed crystal."], "by_quantity": ["birefringence: r²SCAN0, of the electrons alone, at long wavelengths; in size", "refractive index: r²SCAN0, of the electrons alone, at long wavelengths"], "in_general": "Perturbation theory gives the electronic permittivity and, except in most magnets, the Born charges. Where it can't take the ground state's functional, another stands in. Harmonic vibrations give the ions' part. Against measurements, r²SCAN's electronic permittivity was typically 5% off (HSE06's 2%), at worst 31% high or 66% low, and the top frequency 3%. Across 120 crystals, r²SCAN's static permittivity was typically 4% off below 20, and 21% above. Our DFT code gives the electrons' response and force constants. A repeat uses VASP. Our own scripts take slopes where runs give only forces or Berry phases, impose symmetry and sum rules, find the modes, and apply Gonze and Lee's formulas."}, "notes": ["Our DFT code calculated the response to a field and the vibrations at Γ by perturbation theory in r²SCAN0, for the relaxed crystal."], "structure": {"cell": {"a": 4.72, "c": 3.172}, "sites": [["Sn", "2a", 0, 0, 0], ["O", "4f", 0.3058, 0.3058, 0]], "relaxed_in": "r²SCAN0", "starting_structure": "a measured one from the Crystallography Open Database"}, "values": {"electronic_permittivity": 3.65, "static_permittivity": 10.3, "refractive_index": 1.91, "birefringence": 0.091, "lowest_optical_vibration_at_Γ_in_cm⁻¹": 131, "highest_vibration_at_Γ_without_the_longitudinal_shift_in_cm⁻¹": 808, "highest_vibration_at_Γ_with_the_longitudinal_shift_in_cm⁻¹": 808}, "notes_on_the_results": {"notes": ["Electronic permittivity ε∞, with the ions held: 3.53 in the plane of a and b and 3.88 along c, with a mean of 3.65. Well below the gap and above the vibrations, the mean gives a refractive index of 1.910, and the birefringence is 0.091, with the higher index for a field along c.", "Born charges in e, as means over directions: Sn +4.29 (principal values +3.78, +4.55 and +4.55), O −2.15 (principal values −2.76, −2.27 and −1.40).", "Static permittivity, with the ions free and the cell held: 11.0 in the plane of a and b and 8.86 along c, with a mean of 10.3. Of the 6.61 that the ions add to the mean, 2.82 comes from the vibration at 259 cm⁻¹ (kinetic energy 67% O and 33% Sn), 1.66 from that at 479 cm⁻¹ (79% O and 21% Sn) and 1.09 from that at 298 cm⁻¹ (82% Sn and 18% O). The polar vibrations' mean frequency, weighted by what each adds and taken over inverse squares, is 321 cm⁻¹.", "Optical vibrations at Γ, without the longitudinal shift, in cm⁻¹: 131, 159, 259* (×2), 298* (×2), 402, 479*, 483 (×2), 588, 627* (×2), 648, 808. Those marked * are infrared-active. The lowest one's kinetic energy is 100% O, and the highest one's 100% O. With the field that a long polar wave brings, the polar vibrations reach 785 cm⁻¹ at most, so the highest frequency is still the 808 of one that isn't polar."]}, "run_times": {"this_calculation": ["Our DFT code, r²SCAN0 DFPT Γ-point phonons with their ground state (6 atoms, 250 k-points): 9.2 min on 16 vCPUs (Intel Xeon).", "Our DFT code, r²SCAN0 single point (6 atoms, 54 k-points): 15 s on 16 vCPUs (Intel Xeon).", "Our DFT code, r²SCAN0 DFPT permittivity and Born charges with their ground state, 2 runs (6 atoms): 26 s (54 k-points) and 2.1 min (250 k-points) on 16 vCPUs (Intel Xeon).", "Together these used 3.2 vCPU-hours."]}}